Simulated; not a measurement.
{"formula": "Ca2CrAsO6", "space_group": "P2_1/m", "property": "magnetocrystalline anisotropy and orbital moments", "method": {"name": "r²SCAN with spin–orbit coupling, in the projected form, by second variation, without the spins' canting", "program": "dft", "known_error": "On insulators with first-row d³ or high-spin d⁵ ions in our tests, it missed the measured anisotropy by up to 0.35 meV per magnetic atom. On eight of those in the DFT code, second variation missed by up to 0.13 meV, which was half of that crystal's measured value, and gave the wrong sign for one with a tiny anisotropy. r²SCAN has no unique form for spins that can tilt. On 60 random magnets with small cells, in the DFT code but with older PAW data and coarser k-meshes, the spin–orbit part in its multicollinear form, which we trust less, differed from the projected form's by a median of 21%, and had the other sign for 6."}, "notes": ["In the calculated order, spins are opposed in all of the Cr–Cr pairs at 3.78 Å and in none at 5.27 Å. The real crystal's pattern can be another.", "Spin–orbit coupling is added to the collinear state by second variation. In r²SCAN the spin moments within atomic spheres are Cr ±2.30 μB. This calculation leaves out the U, so its moments and gap differ from the ground state's. Without spin–orbit coupling, and on a rough k-mesh, the gap is about 1.4 eV.", "The anisotropy is for 0 K, and includes the dipolar energy. We haven't tested the orbital moments against measurements.", "The remaining notes are on the crystal's structure and ground state.", "In our tests on oxides, the gap in r²SCAN with a U missed measured ones by 0.5 eV on average, and was about as often too wide as too narrow.", "r²SCAN+U can choose the wrong magnetic order, or give one to a crystal that really has none."], "caution": "Some of these results are doubtful; see the notes after them.", "structure": {"cell": {"a": 5.267, "b": 7.567, "c": 5.312, "beta": 90.02}, "sites": [["Ca", "2e", 0.0127, 0.25, 0.4541], ["Ca", "2e", 0.5003, 0.25, 0.9637], ["Cr", "2a", 0, 0, 0], ["As", "2d", 0.5, 0, 0.5], ["O", "2e", 0.5788, 0.25, 0.5156], ["O", "2e", 0.9373, 0.25, 0.0132], ["O", "4f", 0.2233, 0.0368, 0.6945], ["O", "4f", 0.3082, 0.0366, 0.2222]], "relaxed_in": "r²SCAN+U (U = 1 eV on Cr)", "starting_structure": "a guess, made by putting other elements into a known structure and scaling its cell"}, "values": {"anisotropy_constant_MJ_per_m3": 0.0092, "anisotropy_energy_meV_per_magnetic_atom": 0.0061, "easy_axis": "[0.28 0 1]", "hard_axis": "b", "direction_is_clear_of_the_known_error": false, "orbital_moments_μB": {"spins along [0.28 0 1]": {"Cr": -0.025}, "spins along [1 0 −0.27]": {"Cr": -0.024}}}, "ground_state": {"method": "r²SCAN+U", "program": "dft", "energy_above_hull_meV_per_atom": 108, "magnetic_order": "antiferromagnetic"}, "notes_on_the_results": {"notes": ["The easiest direction comes out as [0.28 0 1]. Spins along [1 0 −0.27] cost 0.0061 meV per magnetic atom more, and along b, the hardest, 0.0198. The barrier between the first two is K = 0.0092 MJ/m³, to within about 0.0004 from the k-points and their smearing. K is less than semilocal functionals usually miss by in an insulator, so which direction is easier isn't settled.", "In meV per magnetic atom, the energy along [1 0 −0.27] less that along [0.28 0 1] is made of +0.0065 from spin–orbit coupling in second variation and −0.0005 from the dipolar fields between the atoms (without a sample's shape). Half the change in each element's spin–orbit energy is Ca +0.0000, Cr +0.0064, As +0.0000, O +0.0000. That splits what two elements cause together equally between them, and would add up to the first part if second order were exact.", "Orbital moments are means over a site's atoms, projected on orthogonalised (Löwdin) atomic orbitals, in second variation, and positive where parallel to the atom's spin.", "The dipolar part is summed over the spin density of the run without spin–orbit coupling. It leaves out each atom's field on itself, taking an atom to be all the points that lie nearest to it. With touching spheres as the atoms, it would be +0.0000 meV per magnetic atom, in place of −0.0005.", "In its projected form, r²SCAN sees the spin density only along the direction that is being tested, so a tilt of the spins away from that direction has no exchange field. Symmetry lets the spins cant when they lie along some of these directions. The projected form leaves out the energy of that canting, which can exceed the whole anisotropy, and reverse its sign. Second variation in the multicollinear form, which includes canting but can also give an ion a false anisotropy, above all one of spin ½, would make the whole energy along [1 0 −0.27] less that along [0.28 0 1] −0.0030 meV per magnetic atom, in place of +0.0061, and [1 0 −0.43] the easiest direction.", "The finest k-mesh has 432 points, with a smearing of 0.05 eV. The directions are compared by their free energies at that smearing. The PAW data and the cutoff, of 594 eV, are the defaults of the DFT code."]}, "run_times": {"this_property": ["r²SCAN single point (20 atoms, 54 k-points, spin-polarised): 95 s on 4 vCPUs (Intel Xeon).", "NumPy and SciPy, dipolar sum over the spin density: 33 s on 4 vCPUs (Intel Xeon).", "r²SCAN single point with force-theorem magnetic anisotropy, continued from the converged state, 2 runs (20 atoms, 54 k-points, 432-point k-mesh for the non-self-consistent bands, spin-polarised): 17 min each on 4 vCPUs (Intel Xeon).", "Together these used 2.4 vCPU-hours."]}}